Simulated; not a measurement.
{"formula": "Ce2Rh3Sn5", "space_group": "Cmc2_1", "property": "Bader charges", "method": {"name": "r²SCAN, with Bader's analysis of the density", "program": "our DFT code", "known_error": "In our tests on over 100 crystals, our DFT code's and VASP's mean charges of an element differed by 0.01 e in the median, and by about 0.3 e at most, in perchlorates, where our DFT code's match a calculation with all the electrons."}, "notes": ["Sites are numbered by element in the order of the structure's list, and are given only where an element's atoms differ by 0.05 e or more.", "A Bader charge is not an oxidation state: in a salt it's usually smaller, and in an alloy it also counts how the atoms share the space.", "Our own script averages the atoms' charges, and gives any maximum of the density on a bond between two like atoms of a non-metal or metalloid to those atoms.", "The values leave out spin–orbit coupling.", "The remaining notes are on the crystal's structure and ground state.", "r²SCAN leaves the 4f electron of trivalent Ce at the Fermi level, which can make an insulator a metal. A partly filled 4f shell has several states in r²SCAN, and a calculation can end in one that is up to 0.1 eV per atom above the lowest.", "r²SCAN can give a metal moments that are too large, or that the real one lacks, and can choose the wrong order."], "caution": "Some of these results are doubtful; see the notes after them.", "values": {"mean_charges_e": null}, "structure": {"cell": {"a": 4.52, "b": 26.547, "c": 7.255}, "sites": [["Ce", "4a", 0, 0.0257, 0], ["Ce", "4a", 0, 0.329, 0.0324], ["Rh", "4a", 0, 0.105, 0.7554], ["Rh", "4a", 0, 0.277, 0.5397], ["Rh", "4a", 0, 0.4487, 0.7802], ["Sn", "4a", 0, 0.0957, 0.3786], ["Sn", "4a", 0, 0.2058, 0.8295], ["Sn", "4a", 0, 0.2105, 0.2491], ["Sn", "4a", 0, 0.3781, 0.5008], ["Sn", "4a", 0, 0.4521, 0.1627]], "relaxed_in": "r²SCAN", "starting_structure": "a calculated one from the Open Quantum Materials Database"}, "ground_state": {"method": "r²SCAN", "program": "our DFT code", "energy_above_hull_meV_per_atom": 0, "magnetic_order": "antiferromagnetic", "kind_of_order_is_decided_in_this_method": false}, "notes_on_the_results": {"notes": ["A run for this analysis departs from the ground state's: a moment differs by 1.90 μB. So one of the two isn't converged, or they are in different states. For that reason its figures, which follow, don't count as the crystal's values.", "Bader charges, in e, as each element's mean: Ce +1.42, Rh −1.10 and Sn +0.09.", "Where an element's atoms differ, their charges by site are: Rh1 −1.12, Rh2 −1.03, Rh3 −1.14, Sn1 +0.01, Sn2 +0.18, Sn3 +0.03, Sn4 +0.27 and Sn5 −0.04.", "The atoms' regions have mean volumes, in Å³, of: Ce 20.8, Rh 21.7 and Sn 22.2.", "The remaining notes are on the crystal's structure and ground state.", "Learned potentials relaxed some other structures of this formula and put them higher, and DFT didn't calculate them, so one may still be lower.", "The magnetic order is undecided, since the lowest states are too close to rank with confidence."]}, "run_times": {"this_property": ["Our DFT code, r²SCAN single point with Bader charges, with its SCF unconverged (40 atoms, 144 k-points, spin-polarised): 45 min on 32 vCPUs (AMD EPYC).", "Our DFT code, r²SCAN single point with Bader charges, out of memory (40 atoms, 144 k-points, spin-polarised): 5 s on 32 vCPUs (AMD EPYC).", "Our DFT code, r²SCAN single point with Bader charges (40 atoms, 144 k-points, spin-polarised): 63 min on 32 vCPUs (AMD EPYC).", "Together these used 57 vCPU-hours."]}}